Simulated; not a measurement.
{"formula": "C5H6N2O2", "space_group": "Ibam", "property": "relaxed structure and formation energy", "method": {"name": "r²SCAN+rVV10", "program": "dft", "known_error": "On molecular and organic crystals with hydrogen in our tests, none with a Hubbard U, it put 14 formation energies 0.1 eV per atom below their measured enthalpies, and made volumes 5% too small, on average. Its competing phases and elements may have used any of our builds. Put on one zero, their energies agreed within 0.13 meV per atom in nine of ten, but about one magnetic run in fifty ended in another state."}, "notes": ["A learned potential took the relaxation's first steps, and DFT finished it. No distortion of lower symmetry was looked for, except any that an order of spins or orbitals brings, so the crystal may be unstable against one.", "The hull is built from a list of measured and predicted phases of these elements, in the same method. Most of those were relaxed by a learned potential and then loosely by DFT, which in a few left the potential's cell as it was.", "The formation energy leaves out zero-point energy, which matters with so much hydrogen, and in our tests those of compounds rich in N–H bonds lay 0.06 to 0.19 eV per atom below their measured enthalpies.", "The cohesive energy is relative to free atoms, and not to free molecules.", "An organic compound can lie far above the hull and still keep, since its bonds change only over high barriers.", "The groups are judged by their atoms' distances, and leave out bonds to metals.", "A label such as C1 counts that element's sites, in the structure's order.", "The formation energy is relative to graphite, H₂ molecules, O₂ molecules and N₂ molecules.", "In a crystal of molecules, the gap in r²SCAN+rVV10 was typically 35 to 45% narrower than by G₀W₀ in our tests."], "values": {"formation_energy_eV_per_atom": -0.38, "energy_above_hull_meV_per_atom": 155, "cohesive_energy_eV_per_atom": 4.9, "band_gap_eV": 3.64, "gap_is_direct": false, "least_direct_gap_eV": 3.66, "density_g_per_cm3": 1.63, "volume_Å3_per_atom": 8.56, "magnetic_order": "none", "covalent_groups_of_non_metals_per_formula_unit": {"C5H6N2O2": 1}, "dimensions_of_bonding": 0, "is_polar": false, "nearest_neighbours_Å": {"H–N": 1.04, "C–H": 1.08, "C–O": 1.23, "C–N": 1.36}, "neighbours": {"C1": "1 O at 1.23 Å and 2 N at 1.37 and 1.38 Å", "C2": "3 H at 1.09 Å and 1 N at 1.45 Å", "C3": "1 O at 1.24 Å, 1 N at 1.38 Å and 1 C at 1.43 Å", "C4": "1 H at 1.08 Å, 1 C at 1.36 Å and 1 N at 1.36 Å (C–C–N 122°)", "C5": "1 H at 1.08 Å and 2 C at 1.36 and 1.43 Å (C–C–C 120°)", "H1": "1 N at 1.04 Å, facing 1 O at 1.74 Å (N–H···O 179°)", "H2, H3, H4 and H5": "1 C at 1.08 to 1.09 Å", "O1 and O2": "1 C at 1.23 to 1.24 Å", "N1": "1 H at 1.04 Å and 2 C at 1.37 and 1.38 Å (C–N–C 127°)", "N2": "3 C (1 at 1.36, 1 at 1.38 and 1 at 1.45 Å)"}, "lowest_mixture_of_other_formulas": [{"formula": "NH4CH2O2N", "space_group": "Ibam", "share_of_atoms": 0.733, "formation_energy_eV_per_atom": -0.731, "structure_is_from": "the Materials Project"}, {"formula": "C", "share_of_atoms": 0.267}], "energy_above_that_mixture_meV_per_atom": 155}, "measured": ["Measured at 100 K: a = 13.193 Å, b = 13.214 Å and c = 6.213 Å (Olech et al., IUCrJ, 2024; COD 1571264). The relaxed volume is 5.1% smaller. In the measured cell, the relaxed fractional coordinates put every atom within 0.09 Å of its measured place.", "Measured: volume 9.03 Å³/atom (100 K, diffraction).", "Measured: volume 9.01 Å³/atom (123 K, diffraction)."], "structure": {"cell": {"a": 13.096, "b": 13.076, "c": 6}, "sites": [["C", "8j", 0.0378, 0.2319, 0], ["C", "8j", 0.1212, 0.397, 0], ["C", "8j", 0.1384, 0.0729, 0], ["C", "8j", 0.2201, 0.2378, 0], ["C", "8j", 0.2286, 0.1345, 0], ["H", "8j", 0.0202, 0.9129, 0], ["H", "8j", 0.1985, 0.4276, 0], ["H", "8j", 0.1967, 0.5998, 0], ["H", "8j", 0.2133, 0.7869, 0], ["H", "16k", 0.0798, 0.4219, 0.1481], ["O", "8j", 0.0455, 0.7253, 0], ["O", "8j", 0.1359, 0.978, 0], ["N", "8j", 0.048, 0.1277, 0], ["N", "8j", 0.1283, 0.2861, 0]], "relaxed_in": "r²SCAN+rVV10", "before_relaxation": {"source": "a measured one from the Crystallography Open Database", "space_group": "Ibam", "cell": {"a": 13.193, "b": 13.214, "c": 6.213}, "sites": [["C", "8j", 0.0372, 0.2329, 0], ["C", "8j", 0.1209, 0.3962, 0], ["C", "8j", 0.1373, 0.0749, 0], ["C", "8j", 0.2186, 0.2384, 0], ["C", "8j", 0.2273, 0.1353, 0], ["H", "8j", 0.0243, 0.911, 0], ["H", "8j", 0.1967, 0.425, 0], ["H", "8j", 0.198, 0.6043, 0], ["H", "8j", 0.2125, 0.7888, 0], ["H", "16k", 0.0756, 0.4203, 0.139], ["O", "8j", 0.0456, 0.7256, 0], ["O", "8j", 0.1354, 0.9811, 0], ["N", "8j", 0.0474, 0.129, 0], ["N", "8j", 0.1269, 0.2861, 0]]}}, "notes_on_the_results": {"notes": ["Its volume ends 5% smaller than in the measured structure from which it began. The calculation leaves out thermal and zero-point expansion.", "The strongest bonds, judged by their lengths, form separate C₅H₆O₂N₂ groups, and the shortest contact between those is H–O at 1.74 Å. Between atoms other than H it is O–N at 2.78 Å.", "Learned potentials relaxed some other structures of this formula and put them higher, and DFT didn't calculate them. The nearest are in space groups P2_1/c and P-1, and are estimated to lie about 85 and 230 meV per atom higher.", "The relaxed crystal is itself among the listed phases, and the Materials Project or the COD lists a sample in its space group.", "No moments survive from a start with parallel spins.", "The band gap is indirect, from a point near k = (0, 0.46, 0) to the zone-boundary point k = (1, 0, 0). At their nearest, the two edges' k-points lie 0.26 Å⁻¹ apart. The least direct gap lies at a point near k = (0, 0.33, 0). Here k is in the reciprocal axes of the conventional cell."]}, "run_times": {"relaxation_and_ground_state": ["The learned potential PET-MAD, first guess at the structure, which DFT may not use (60 atoms): 42 s on 4 vCPUs (AMD EPYC).", "r²SCAN+rVV10 single point (60 atoms, 24 k-points, spin-polarised): 19 s on 16 vCPUs (Intel Xeon Platinum 8124M).", "r²SCAN+rVV10 relaxation (60 atoms, 24 k-points, 11 steps): 48 s on 4 vCPUs (AMD EPYC 9R45).", "r²SCAN+rVV10 relaxation, 2 runs (60 atoms, 2 steps): 3 s (24 k-points) and 3 s (81 k-points) on one H100 GPU.", "r²SCAN+rVV10 single point with band energies, 2 runs (60 atoms, 24 k-points): 12 s (bands at 50 k-points) and 18 s (bands at 41 k-points) on 16 vCPUs.", "Together these used 19 vCPU-minutes and 6 s of an H100."]}}